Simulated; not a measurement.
{"formula": "ScGaAl2S6", "space_group": "C2/c", "property": "lattice thermal conductivity", "of": {"temperature_K": 600}, "method": {"name": "the phonons' Boltzmann equation with three-phonon, four-phonon and isotope scattering, and wave-like tunnelling between branches, on forces from r²SCAN", "program": "The DFT code, phono3py 4.13 and FourPhonon 1.3, with our own scripts for the force constants", "known_error": "In our tests near 300 K, some in PBEsol, crystals that were too anharmonic for this method or had imaginary modes came out at 0.3 to 4 times the measured value."}, "notes": ["The crystal is taken as perfectly ordered, and any mixing of its elements on one kind of site, as in a solid solution, would usually lower the conductivity, and greatly if their masses differ widely.", "Wavevectors q are in the reciprocal axes of the conventional cell.", "The remaining notes are on the crystal's structure and ground state.", "The gap in r²SCAN is typically 20 to 30% too narrow, by our tests."], "caution": "Some of these results are doubtful; see the notes after them.", "structure": {"cell": {"a": 11.89, "b": 11.09, "c": 6.286, "beta": 101.58}, "sites": [["Sc", "4e", 0, 0.0923, 0.25], ["Ga", "4e", 0, 0.7228, 0.25], ["Al", "8f", 0.1858, 0.4107, 0.2947], ["S", "8f", 0.1177, 0.0922, 0.6374], ["S", "8f", 0.1197, 0.2481, 0.0962], ["S", "8f", 0.1327, 0.4158, 0.6201]], "relaxed_in": "r²SCAN", "starting_structure": "a calculated one from the Alexandria database"}, "values": {"conductivity_W_per_m_K": null}, "ground_state": {"method": "r²SCAN", "program": "dft", "energy_above_hull_meV_per_atom": 89, "magnetic_order": "none"}, "notes_on_the_results": {"notes": ["The conductivity isn't settled, since at 600 K the calculated widths of its phonons are on average 14.9% of their frequencies, and we trust this perturbation theory only up to 8%. Without four-phonon scattering, whose calculated rates are unsure once they are so high, the mean width would be 8.2%. The fitted force constants give no imaginary phonon.", "The solution itself came to 0.79 W/(m K), as a mean over directions. That and the figures below may be far off, and count as no values. In our tests, crystals that were too anharmonic mostly came out at 0.4 to 0.9 times their measured conductivities, but CuI at 4 times. The force constants were fitted to the forces in 70 randomly displaced supercells, with Born charges found by perturbation theory with r²SCAN.", "By direction, the solution came to 0.72 W/(m K) along a, 0.68 along b and 0.94 along c, and its principal values are 0.68, 0.71 and 0.98. The lowest lies along b.", "The heat capacity is 1.97 MJ/(m³ K). In displacements as large as classical thermal motion's, the cubic forces are 25% of the harmonic ones. The strongest bonds set that figure, which says little of a loosely held atom. Over all the modes, most of which carry little heat, the phonons' widths are on average 14.9% of their frequencies, and would be 8.2% without four-phonon scattering. Four-phonon collisions make 40% of the scattering of those that carry the heat.", "Half of the heat is carried by phonons below 81 cm⁻¹, and nine tenths below 413, in a spectrum that reaches 520 and whose widest gap runs from 328 to 358. Half is carried by free paths of over 1.0 nm, in modes that hold 1.3% of the heat capacity. Half is carried by phonons that are faster than 2.5 km/s, and half by those that live longer than 0.50 ps. These medians follow whichever modes still carry the heat, so more scattering can raise them.", "By frequency, in steps of 50 cm⁻¹ from zero, the shares of the heat are 41, 14, 12, 5, 5, 6, 2, 4, 6 and 5%, with 1% above 500. By branch, counted from the lowest at each wavevector, the first 6 carry 14, 26, 6, 3, 1 and 2%, and the other 54 together 49%.", "These are the 8 modes with the largest shares of the heat on this mesh of 350 wavevectors, each with its number of equivalent wavevectors, its frequency, speed and lifetime, and their joint share: branch 2 at q = (0, 0, 1/7), ×2, 30 cm⁻¹, 3.8 km/s, 11 ps, 7.2%; branch 1 at q = (0, 0, 1/7), ×2, 28 cm⁻¹, 3.9 km/s, 7.5 ps, 5.2%; branch 2 at q = (0, 1/5, 0), ×2, 25 cm⁻¹, 4.1 km/s, 5.9 ps, 3.5%; branch 2 at q = (1/5, 1/5, 0), ×4, 30 cm⁻¹, 3.8 km/s, 3.4 ps, 2.9%; branch 2 at q = (1/5, 0, 0), ×2, 19 cm⁻¹, 3.6 km/s, 7.0 ps, 2.9%; branch 3 at q = (1/5, 0, 0), ×2, 37 cm⁻¹, 6.2 km/s, 2.0 ps, 2.5%; branch 1 at q = (1/5, 1/5, 0), ×4, 27 cm⁻¹, 4.5 km/s, 1.7 ps, 2.0%; branch 2 at q = (1/5, 1/5, −1/7), ×4, 39 cm⁻¹, 3.5 km/s, 2.0 ps, 1.6%. The modes nearest Γ also stand for the longer waves that the mesh misses, so their shares, and those of the lowest frequencies, depend on the mesh. The four-phonon rates are sampled at random, so the lifetime and share of a mode that is scattered mostly that way can be far off.", "It would be 50% higher without four-phonon scattering, the same with one isotope of each element, and the same by relaxation times. Tunnelling between modes gives 65% of it, or 0.51 W/(m K), which is left out of the shares of the heat above. Our own correction for the longest sound waves, which phono3py's mesh samples poorly, gives 5% of the conductivity. In grains of 100 nm, whose walls scatter every phonon, it is 0.77 W/(m K), or 97% as much. That includes 0.51 W/(m K) of tunnelling, which was calculated again with the walls' scattering added to the modes' widths. Of the heat in those grains, tunnelling aside, half is carried below 96 cm⁻¹ and nine tenths below 419, and the lowest three branches carry 41%. With tunnelling, the conductivity within such a grain is 0.70 W/(m K) along a, 0.67 along b and 0.91 along c. Tunnelling isn't calculated again for the mean values without four-phonon scattering and with one isotope of each element, but is held at 0.51 W/(m K).", "By the fitted force constants, the lowest optical mode at Γ is 60 cm⁻¹, with 82% of its kinetic energy on Ga and 10% on S; and the lowest mode of the waves that double the cell, at the zone-boundary point q = (1, 0, 0), is 47 cm⁻¹, with 76% of its kinetic energy on Ga and 15% on S. A mode can be low because its atoms are heavy, so these shares needn't show which atom is held most loosely.", "At 600 K its phonons are strongly damped. Heat then also shifts their frequencies, which is left out, and can change the value by a third or more.", "A separate calculation of its harmonic spectrum, by frozen waves, found no imaginary mode at its own wavevectors."]}, "run_times": {"this_property": ["Drawing of randomly displaced supercells: 1 s on 4 vCPUs (AMD EPYC).", "r²SCAN single point, 74 runs: from 9 s (80 atoms, 4 k-points) to 91 s (100 atoms, 12 k-points) on 16 vCPUs, summing to 30 min.", "r²SCAN DFPT permittivity and Born charges with their ground state (20 atoms, 40 k-points, further k-points of its own for the field's response): 37 s on 16 vCPUs (AMD EPYC).", "phono3py and FourPhonon, phonon Boltzmann transport with three-phonon scattering and randomly sampled four-phonon processes, after a fit of force constants to given forces (20 atoms, 350 three-phonon q-points): 5.5 min on 16 vCPUs (AMD EPYC).", "Together these used 9.5 vCPU-hours."]}}